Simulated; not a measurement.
{"formula": "Ba2MgS3", "space_group": "Pnma", "property": "lattice thermal conductivity", "of": {"temperature_K": 300}, "method": {"name": "the phonons' Boltzmann equation with three-phonon, four-phonon and isotope scattering, and wave-like tunnelling between branches, on forces from r²SCAN+rVV10", "program": "The DFT code, phono3py 4.13 and FourPhonon 1.3, with our own scripts for the force constants", "known_error": "In our test of r²SCAN near 300 K on 44 crystals that are bonded in three dimensions, it lay typically 13% above single crystals' measured values and 50% above polycrystals', and one in ten was off by a factor of 2."}, "notes": ["The crystal is taken as perfectly ordered, and any mixing of its elements on one kind of site, as in a solid solution, would usually lower the conductivity, and greatly if their masses differ widely.", "The conductivity is a mean over directions, for the perfect lattice as it is at 0 K, whether or not that survives to this temperature.", "The force constants were fitted to the forces in 58 randomly displaced supercells, with Born charges found by perturbation theory with r²SCAN.", "The strongest bonds set the cubic forces' share, which says little of a loosely held atom.", "The carriers' medians are weighted by the heat that each mode carries, and that of the free path needn't be the product of the other two. These medians follow whichever modes still carry the heat, so more scattering can raise them.", "Branches are counted from the lowest at each wavevector.", "The phonons' mesh has 273 wavevectors, and a listed mode's share of the heat is that of all its equivalent wavevectors together. The modes nearest Γ also stand for the longer waves that the mesh misses, so their shares, and those of the lowest frequencies, depend on the mesh.", "Tunnelling between branches is in the conductivity, and is left out of the shares of the heat and of the medians.", "An element's sites are numbered in the order in which the structure lists them.", "Wavevectors q are in the reciprocal axes of the conventional cell.", "The remaining notes are on the crystal's structure and ground state.", "The gap in r²SCAN+rVV10 is typically 20 to 30% too narrow, by our tests."], "structure": {"cell": {"a": 8.872, "b": 4.317, "c": 17.153}, "sites": [["Ba", "4c", 0.0823, 0.25, 0.2136], ["Ba", "4c", 0.2335, 0.25, 0.9547], ["Mg", "4c", 0.1233, 0.25, 0.6306], ["S", "4c", 0.0043, 0.25, 0.4011], ["S", "4c", 0.1785, 0.25, 0.7705], ["S", "4c", 0.3722, 0.25, 0.5722]], "relaxed_in": "r²SCAN+rVV10", "starting_structure": "a calculated one from the Open Quantum Materials Database"}, "values": {"conductivity_W_per_m_K": 2.4, "conductivity_by_axis_W_per_m_K": {"a": 2.2, "b": 3.3, "c": 1.8}, "isotopically_pure_conductivity_W_per_m_K": 2.4, "conductivity_in_100_nm_grains_W_per_m_K": 1.7, "conductivity_by_axis_within_one_100_nm_grain_W_per_m_K": {"a": 1.4, "b": 2.5, "c": 1.1}, "frequency_below_which_heat_is_carried_in_100_nm_grains_cm-1": {"50%": 50, "90%": 164}, "percent_of_heat_by_the_lowest_three_branches_in_100_nm_grains": 45, "lattice_thermal_diffusivity_mm2_per_s": 1.7, "isochoric_heat_capacity_MJ_per_m3_K": 1.41, "heat_carriers": {"median_free_path_nm": 41, "median_speed_km_per_s": 2.3, "median_lifetime_ps": 16, "percent_of_heat_capacity_that_carries_half_the_heat": 0.79}, "frequency_below_which_heat_is_carried_cm-1": {"50%": 40, "90%": 130}, "percent_of_heat_by_frequency_cm-1": {"0 to 20": 11, "20 to 40": 39, "40 to 60": 24, "60 to 80": 9, "80 to 100": 4, "100 to 120": 3, "120 to 140": 1, "140 to 160": 2, "160 to 180": 1, "180 to 200": 1, "over 200": 5}, "percent_of_heat_by_branch": {"1": 23, "2": 16, "3": 16, "4": 5, "5": 14, "6": 3, "7 to 72": 24}, "modes_that_carry_the_most_heat": [{"branch": 5, "at": "q = (1/7, 0, 1/3)", "equivalent_wavevectors": 4, "frequency_cm-1": 37, "speed_km_per_s": 4.0, "lifetime_ps": 32, "percent_of_heat": 3.5}, {"branch": 5, "at": "q = (1/7, 1/13, 1/3)", "equivalent_wavevectors": 8, "frequency_cm-1": 46, "speed_km_per_s": 4.0, "lifetime_ps": 16, "percent_of_heat": 3.1}, {"branch": 3, "at": "q = (0, 1/13, 0)", "equivalent_wavevectors": 2, "frequency_cm-1": 27, "speed_km_per_s": 4.5, "lifetime_ps": 40, "percent_of_heat": 3.1}, {"branch": 3, "at": "q = (1/7, 0, 0)", "equivalent_wavevectors": 2, "frequency_cm-1": 23, "speed_km_per_s": 4.2, "lifetime_ps": 53, "percent_of_heat": 3.0}, {"branch": 1, "at": "q = (0, 0, 1/3)", "equivalent_wavevectors": 2, "frequency_cm-1": 17, "speed_km_per_s": 2.5, "lifetime_ps": 88, "percent_of_heat": 2.4}, {"branch": 5, "at": "q = (0, 1/13, 1/3)", "equivalent_wavevectors": 4, "frequency_cm-1": 39, "speed_km_per_s": 4.2, "lifetime_ps": 19, "percent_of_heat": 2.3}, {"branch": 3, "at": "q = (0, 0, 1/3)", "equivalent_wavevectors": 2, "frequency_cm-1": 28, "speed_km_per_s": 4.1, "lifetime_ps": 30, "percent_of_heat": 2.3}, {"branch": 1, "at": "q = (1/7, 1/13, 0)", "equivalent_wavevectors": 4, "frequency_cm-1": 18, "speed_km_per_s": 2.3, "lifetime_ps": 67, "percent_of_heat": 2.1}], "heat_capacity_weighted_anharmonic_linewidth_percent_of_frequency": 1.8, "cubic_forces_at_classical_thermal_displacements_percent_of_harmonic": 19, "four_phonon_percent_of_heat_carrying_phonons_scattering": 5, "tunnelling_percent_of_conductivity": 6}, "ground_state": {"method": "r²SCAN+rVV10", "program": "dft", "energy_above_hull_meV_per_atom": 0, "magnetic_order": "none"}, "notes_on_the_results": {"notes": ["The conductivity would be 5% higher without four-phonon scattering, and unchanged in the relaxation-time approximation.", "Our own correction for the longest sound waves, which phono3py's mesh samples poorly, gives 14% of the conductivity.", "The grains' walls are taken to scatter every phonon. The conductivity in grains includes 0.15 W/(m K) of tunnelling, which was calculated again with the walls' scattering added to the modes' widths. The values by axis within one grain include tunnelling.", "Tunnelling isn't calculated again for the mean values without four-phonon scattering and with one isotope of each element, but is held at 0.15 W/(m K).", "By the fitted force constants, the lowest optical mode at Γ is 39 cm⁻¹, moving the atoms mostly along a, with 78% of its kinetic energy on Ba (60% on Ba1 and 18% on Ba2) and 18% on S (13% on S2); and the lowest mode of the waves that double the cell, at q = (0, 0, 1/2), is 24 cm⁻¹, moving the atoms mostly along a, with 72% of its kinetic energy on Ba (39% on Ba1 and 33% on Ba2) and 22% on S. Under 40 cm⁻¹ the fit can be off by tens of cm⁻¹, and can hide a weak instability. A mode can be low because its atoms are heavy, so these shares needn't show which atom is held most loosely.", "A separate calculation of its harmonic spectrum, by frozen waves, found no imaginary mode at its own wavevectors.", "The remaining notes are on the crystal's structure and ground state.", "An estimate puts this formula's other structure higher. It rests on a stored DFT result in the DFT code's r²SCAN, shifted by a fit to the scale of the DFT code's r²SCAN+rVV10. Only the shift depends on a structure that a learned potential relaxed."]}, "run_times": {"this_property": ["Drawing of randomly displaced supercells: 2 s on 4 vCPUs (AMD EPYC).", "r²SCAN+rVV10 single point, 62 runs: from 12 s (96 atoms, 2 k-points) to 86 s (120 atoms, 12 k-points) on 16 vCPUs, summing to 23 min.", "r²SCAN DFPT permittivity and Born charges with their ground state (24 atoms, 30 k-points, further k-points of its own for the field's response): 38 s on 16 vCPUs (AMD EPYC).", "phono3py and FourPhonon, phonon Boltzmann transport with three-phonon scattering and randomly sampled four-phonon processes, after a fit of force constants to given forces (24 atoms, 273 three-phonon q-points): 4.9 min on 16 vCPUs (AMD EPYC).", "Together these used 7.6 vCPU-hours."]}}